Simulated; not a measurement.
{"formula": "RbLi2RuCl8", "space_group": "P-1", "property": "refractive index and optical absorption", "method": {"name": "r²SCAN+rVV10 by independent particles, moved to HSE06's gap, without excitons, local fields, phonons or spin–orbit coupling", "program": "dft", "known_error": "We have no test on magnets, and in our tests on 54 other crystals with direct gaps over 1.2 eV, it missed the refractive index measured below the gap by 3% on average."}, "notes": ["The onsets share the error of HSE06's gap. In our one test on a magnet of a 4d or 5d metal HSE06's gap was about 2 eV wider than the measured one, and in 44 magnetic insulators of 3d metals it missed by 0.7 eV on average.", "The remaining notes are on the crystal's structure and ground state.", "Without a U, the gap in r²SCAN+rVV10 of a compound with moments on an open d shell can be several times too narrow.", "r²SCAN+rVV10 can choose the wrong magnetic order, or give one to a crystal that really has none."], "caution": "Some of these results are doubtful; see the notes after them.", "structure": {"cell": {"a": 5.934, "b": 6.735, "c": 8.016, "alpha": 105.07, "beta": 98.88, "gamma": 89.5}, "sites": [["Rb", "1a", 0, 0, 0], ["Li", "2i", 0.4744, 0.5119, 0.1809], ["Ru", "1g", 0, 0.5, 0.5], ["Cl", "2i", 0.0656, 0.5226, 0.2245], ["Cl", "2i", 0.2054, 0.7999, 0.6282], ["Cl", "2i", 0.322, 0.31, 0.5281], ["Cl", "2i", 0.511, 0.77, 0.0491]], "relaxed_in": "r²SCAN+rVV10", "starting_structure": "a calculated one from the Alexandria database"}, "values": {"refractive_index_at_long_wavelengths": 2.4, "electronic_permittivity": 5.77, "refractive_index_at_589_nm": 1.58, "refractive_index_at_589_nm_by_polarisation": {"at 28° from a": 1.41, "at 20° from c": 1.59, "nearly perpendicular to the ac plane": 2.08}, "birefringence_at_long_wavelengths": 0.474, "birefringence_at_589_nm": 0.666, "abbe_number": null, "onset_of_direct_absorption_at_1_per_μm_eV": 0.91, "onset_above_band_gap_eV": 0.02, "onset_of_direct_absorption_at_10_per_μm_eV": 1.4, "direct_absorption_at_589_nm_per_μm": 17, "efficiency_of_an_ideal_solar_cell_0.5_μm_thick_by_direct_absorption_percent": 28.6}, "ground_state": {"method": "r²SCAN+rVV10", "program": "dft", "energy_above_hull_meV_per_atom": 88, "magnetic_order": "antiferromagnetic"}, "notes_on_the_results": {"notes": ["Every transition is moved up by 0.58 eV, which makes the least direct gap 0.91 eV, as in HSE06. That is also its band gap, to within 0.02 eV.", "The transition across r²SCAN+rVV10's least direct gap is weak: its Kane energy 2|p|²/m is 0.02 eV, as a mean over polarisations. No transition at that point up to 3.0 eV higher has a mean Kane energy of 1 eV.", "Some polarisation reaches 1 per μm at 0.91 eV, and at 1.05 eV all of them do, a spread of 0.14 eV. The first polarisation lies at 46° from c and the last at 36° from a, 87° apart.", "Up to 8 eV, the mean ε₂, smoothed by 0.1 eV, has 5 peaks, of which the lowest in energy and the most prominent are 2.3 at 1.0 eV, 6.8 at 1.5 eV, 2.6 at 4.4 eV and 2.8 at 6.2 eV.", "Light of 589 nm lies above the direct gap, so the index there is the real part of a complex one, which we haven't tested and which can change fast with the wavelength. The mean index rises by 0.1929 from 656 to 486 nm, for an Abbe number of 2.9, which doesn't count, since the crystal absorbs at or near those wavelengths.", "Sunlight (AM1.5G) offers 52.1 mA/cm² above the band gap of 0.89 eV, of which a film 500 nm thick on a mirror, with no reflection at its front, absorbs 51.6. With only the radiative loss of a perfect absorber with that gap, a film's efficiency would be 28.6%. That is as uncertain as the absorption near the edge.", "The shift exceeds the gap that it corrects, so the strength of the absorption near the edge is uncertain. Where that absorption is strong, the index is uncertain too, even at long wavelengths. In a magnet one shift for all transitions is crude, and those within an ion's own shell, which colour many such crystals, are missing.", "The remaining notes are on the crystal's structure and ground state.", "Started from a learned potential's guess instead, DFT relaxes the crystal into another form, with space group P-1 and 24.08 Å³ per atom, which is 10 meV per atom lower, and which the energy above the hull doesn't count.", "The ground state leaves out spin–orbit coupling, which is strong on Ru, and can change or remove the moments, and with them the order and any gap."]}, "run_times": {"this_property": ["HSE06 single point with band energies, 2 runs (24 atoms, 12 k-points, bands at 10 k-points, spin-polarised): 55 to 71 s each on 32 vCPUs (Intel Xeon).", "PBEsol+U single point, 5 runs (24 atoms, 8 k-points, spin-polarised): 27 to 57 s each on 4 vCPUs (Intel Xeon), summing to 3.1 min.", "PBEsol+U search for the lowest filling of the orbitals (24 atoms, 8 k-points, spin-polarised, light settings): 3.3 min on 4 vCPUs (Intel Xeon).", "r²SCAN+rVV10 single point with independent-particle optics (24 atoms, 72 k-points, 208 bands, k·p interpolation between the k-points, spin-polarised): 3.4 min on 16 vCPUs (Intel Xeon).", "r²SCAN+rVV10 single point with independent-particle optics (24 atoms, 72 k-points, 1 k-point for the optics, 41 empty bands, spin-polarised): 2.5 min on 16 vCPUs (Intel Xeon).", "Together these used 3.1 vCPU-hours."]}}